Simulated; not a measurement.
{"fragment": "CH2", "formula": "CH2", "covered_by": "F*, 12 in the cell, or 10.7 a nm²", "face": "Mo(110)", "about": "Part of a network of reactions for the thermal atomic layer deposition of Mo on itself. The slab was cut from the crystal at rev-vdW-DF2's lattice (a = 3.149 Å), and is 6.7 Å thick, with its lowest 50% of atoms held. In rev-vdW-DF2's tests of this slab with Cl, CO and an adatom, a finer k-mesh than the energies' moved an energy of adsorption by up to 0.03 eV (1.5%), a wider cell (where the site was the same) by 0.02 eV (0.8%), and more held layers by 0.02 eV (0.9%), where the percentages are of those energies' mean size. ", "method": "Plane-wave PAW DFT in our DFT code. rev-vdW-DF2 made the structures and vibrations, from starts that learned potentials proposed, and r²SCAN+rVV10, optB88-vdW and RPBE are single points on those structures. optB88-vdW is close kin to rev-vdW-DF2, so their agreement shows little. RPBE has no dispersion, so it binds large fragments too weakly, to the slab and to each other. A star marks what is adsorbed. Energies are electronic, with no zero-point energy unless they say so. PET-MAD ran with D3 dispersion. The slab is Mo64, with its lowest 32 atoms held, in a cell of 1.12 nm² by 22.5 Å, with a dipole correction. Its k-mesh is 2×2 shifted for structures and 3×3 for energies, which are extrapolated from a Gaussian smearing of 0.2 eV. Each energy had a search for lower electronic states. rev-vdW-DF2's also tested for a magnet, and the other methods have spin only where it found one. In a bond or a structure the slab's atoms are marked (s) and the layer's (l), and z is from the slab's highest atom under the layer alone. Atoms count as bonded within 1.22 times the sum of their covalent radii plus 0.1 Å, and hollows of different stacking aren't told apart. Wavenumbers are with the slab held still, so by the reduced mass the stretch of a bond to one of its atoms is too low, by up to about half where that atom is much the lighter. The layer is held still too, so the stretch of a heavy atom's bond to one of its light atoms can be several times too low. The layer's copies are spectators, and whatever the equation names is added to them. Every structure has that same count, which stay whole on the slab but are arranged anew, and its energy is taken against the layer alone, as its own search arranged it, which needn't be the lowest way. What is added can squeeze the spectators into the rest of a small cell, which can cost more than on a wide face at this coverage. Only a metal atom that is added, bare or in a complex, may bond to spectators, and not if one of its ligands is their like. Any other bond to one counts as another species, and so as another step. Whether such a layer would form, or last at a process's temperature, isn't tested here.", "the_layer_alone_in_rev-vdW-DF2": {"copies_by_their_bonds": {"F to 3 Mo": 8, "F to 2 Mo": 4}}, "known_errors": ["Against 9 binding energies of H, O and small molecules on Ru, Rh and Ir, derived from measurements, the mean absolute error was 0.33 eV (29% of the mean size) in rev-vdW-DF2, 0.49 (43%) in r²SCAN+rVV10, 0.33 (29%) in optB88-vdW and 0.29 (25%) in RPBE. In rev-vdW-DF2, all of them were too strong. RPBE's error is mostly that of NH₃ and two alkanes, which it binds too weakly or not at all. In rev-vdW-DF2, 7 differences between them of over 0.2 eV (0.61 on average) were 25% off, and 100% had the right sign. So rev-vdW-DF2 missed our pass mark (0.2 eV and 25%, with differences under 50% off and 85% right in sign). Trends between faces are barely tested. No measured case had a halogen, a precursor or a large ligand, or was on Mo or a compound.", "That check is of clean faces. Among spectators only two values were checked, water's binding among O on Ru and CO's barrier to burning among O on Rh (with 0.44 of a layer, against the measured 0.5), and the mean absolute error was 0.18 eV (20% of the mean size) in rev-vdW-DF2, 0.33 (37%) in r²SCAN+rVV10, 0.18 (21%) in optB88-vdW and 0.27 (30%) in RPBE. These are too few for a pass.", "A lower arrangement may exist. A fragment that is no step's reactant has seldom had such a start.", "Of 161 random states and tops on covered faces, a search twice as long from another seed found one lower by over 0.1 eV for 29 (18%), by 1.12 eV at most, and only a higher one for 25. It found one for 1 of the 2 that had none.", "In 14 random cases with no spin in the narrower cells, VASP's r²SCAN+rVV10 gave the saddles' heights over their two ends within 0.008 eV of this program's on average (1.0% of their mean size), and 0.04 eV at worst."], "search": "The learned potential PET-MAD relaxed 72 starts, and then 32 changes to the lowest. Some were set aside, as it bonded to a spectator (2 starts). Another learned potential relaxed the lowest again. DFT relaxed 5 of the proposed structures.", "reaction": "CH4(g) → CH2* + H2(g)", "its_energy_eV": {"covered": {"rev-vdW-DF2": 0.41, "r²SCAN+rVV10": 0.36, "optB88-vdW": 0.52, "RPBE": 0.94, "range": "0.58 eV, 104% of their mean size (0.16 eV without RPBE)", "signs": "agree"}, "clean": {"rev-vdW-DF2": 0.24, "r²SCAN+rVV10": 0.19, "optB88-vdW": 0.3, "RPBE": 0.71}}, "rise_from_the_clean_face_eV": {"rev-vdW-DF2": 0.16, "r²SCAN+rVV10": 0.16, "optB88-vdW": 0.22, "RPBE": 0.23, "range": "0.07 eV, 36% of their mean size (0.06 eV without RPBE)", "signs": "agree"}, "in_rev-vdW-DF2": {"bonded": "C to 3 Mo; H to 1 Mo", "bonded_on_the_clean_face": "C to 3 Mo; H to 1 Mo", "bonds_to_the_slab_Å": {"C1–Mo(s)": [2.19, 2.2, 2.27], "H2–Mo(s)": [2.05]}, "own_bonds_Å": {"C1–H2": 1.15, "C1–H3": 1.1}, "bader_charge_e": -0.69, "bader_charges_e": {"C1": -0.8, "H2": 0.01, "H3": 0.1}, "work_function_eV": {"the_layer_alone": 5.59, "with_it": 5.5}, "wavenumbers_cm-1": "212 322 382 511 589 671 1387 2482 2948", "to_the_nearest_spectators_Å": ["H2–F(l) 3.05", "C1–F(l) 3.11", "C1–F(l) 3.14"], "structure_Å": "C1 0.00 0.00 1.38; H2 -0.26 -1.03 1.82; H3 0.23 0.56 2.31; Mo(s) -0.64 -1.42 -0.16; Mo(s) -1.47 1.10 0.04; Mo(s) 1.24 1.09 -0.08; F(l) -2.91 -2.54 1.59; F(l) -3.10 0.31 1.39; F(l) 1.36 2.83 1.46"}, "run_times": ["a search for a fragment's layers with the learned potential PET-MAD (90 atoms): 5,253 s on 16 vCPUs (AMD EPYC).", "anneals by molecular dynamics, and relaxations with a learned potential, and not DFT (76 atoms): 202 s on one shared H100.", "relaxations with a learned potential, and not DFT, 2 runs (76 to 79 atoms): 2 s each on one shared H100.", "rev-vdW-DF2 relaxation of a slab in our DFT code, 10 runs (76 to 79 atoms): 44 to 324 s each on 16 vCPUs (AMD EPYC, Intel Xeon).", "rev-vdW-DF2 single point on a slab in our DFT code, with a search for lower electronic states, 3 runs (76 to 79 atoms): 23 to 607 s each on 16 vCPUs (AMD EPYC, Intel Xeon).", "a search for a fragment's poses with the learned potential PET-MAD (67 atoms): 75 s on 16 vCPUs (AMD EPYC).", "a search for a fragment's poses among spectators with the learned potential PET-MAD (79 atoms): 232 s on 16 vCPUs (Intel Xeon).", "r²SCAN+rVV10 single point on a slab in our DFT code, with a search for lower electronic states, 2 runs (76 to 79 atoms): 141 to 183 s each on 16 vCPUs (AMD EPYC, Intel Xeon).", "optB88-vdW single point on a slab in our DFT code, with a search for lower electronic states, 2 runs (76 to 79 atoms): 45 to 276 s each on 16 vCPUs (AMD EPYC, Intel Xeon).", "RPBE single point on a slab in our DFT code, with a search for lower electronic states, 2 runs (76 to 79 atoms): 31 to 151 s each on 16 vCPUs (AMD EPYC, Intel Xeon).", "rev-vdW-DF2 force constants of an adsorbate by finite differences in our DFT code (79 atoms): 1,108 s on 16 vCPUs (Intel Xeon)."]}